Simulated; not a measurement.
{"formula": "K2MgPa2Se6", "space_group": "C2/m", "property": "Bader charges", "method": {"name": "r²SCAN+rVV10, with Bader's analysis of the density", "program": "our DFT code", "known_error": "In our tests on over 100 crystals, our DFT code's and VASP's mean charges of an element differed by 0.01 e in the median, and by about 0.3 e at most, in perchlorates, where our DFT code's match a calculation with all the electrons."}, "notes": ["A Bader charge is not an oxidation state: in a salt it's usually smaller, and in an alloy it also counts how the atoms share the space.", "Our own script averages the atoms' charges, and gives any maximum of the density on a bond between two like atoms of a non-metal or metalloid to those atoms.", "The values leave out spin–orbit coupling.", "The remaining notes are on the crystal's structure and ground state.", "Few compounds of Pa have been made, so a missing competing phase is likelier than usual.", "A partly filled 5f shell has several states in r²SCAN, and a calculation can end in one that is up to 0.1 eV per atom above the lowest, with another gap and another ranking of the magnetic orders.", "r²SCAN puts the filled 5f levels of protactinium too high and the empty ones too low, so the real gap may be much wider than r²SCAN's.", "With spin–orbit coupling a gap in r²SCAN+rVV10 is usually too narrow, so it needn't be nearer the real one than the gap without.", "r²SCAN+rVV10 can choose the wrong magnetic order, or give one to a crystal that really has none."], "caution": "The crystal's structure or ground state is in some doubt; see the notes after the results.", "structure": {"cell": {"a": 7.161, "b": 12.409, "c": 8.043, "beta": 107.14}, "sites": [["K", "4g", 0, 0.1663, 0], ["Mg", "2c", 0, 0, 0.5], ["Pa", "4h", 0, 0.3337, 0.5], ["Se", "4i", 0.2576, 0, 0.2988], ["Se", "8j", 0.2325, 0.1649, 0.7037]], "relaxed_in": "r²SCAN+rVV10", "starting_structure": "a calculated one from the Alexandria database"}, "values": {"mean_charges_e": {"K": 0.81, "Mg": 1.69, "Pa": 2.12, "Se": -1.26}, "mean_basin_volumes_Å3": {"K": 22.3, "Mg": 6.5, "Pa": 21.3, "Se": 39.8}}, "ground_state": {"method": "r²SCAN+rVV10", "program": "our DFT code", "energy_above_hull_meV_per_atom": 30, "magnetic_order": "antiferromagnetic"}, "notes_on_the_results": {"notes": ["The basins leave out 3% of the cell, where the density is under 0.001 electrons per bohr³.", "The remaining notes are on the crystal's structure and ground state.", "The ground state's moments on protactinium are the spins alone, without the orbital moments that spin–orbit coupling brings. The real moments on protactinium, and their order, may be quite different, or they may vanish."]}, "run_times": {"this_property": ["Our DFT code, r²SCAN+rVV10 single point with Bader charges (11 atoms, 108 k-points, spin-polarised): 94 s on 16 vCPUs (Intel Xeon)."]}}